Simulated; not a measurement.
{"formula": "InGa3N4", "space_group": "P-43m", "property": "surface energy and band edges", "of": {"face": "(1 1 1)", "terminations": ["3 N, with N at 0.16 Å beneath it as cut", "InGa3, with N at 0.55 Å beneath it as cut"]}, "method": {"name": "r²SCAN on a slab", "program": "dft"}, "notes": ["The cut breaks 8.1 Ga–N (1.97 Å) and 2.7 In–N (2.12 Å) bonds per nm², for the two new faces together.", "The slab's two sides differ, so its energy and stress are their means, and any pair of numbers is in the order of the terminations.", "The slab is bare and stoichiometric. A learned potential (PET-OMat) chose its cut.", "The remaining notes are on the crystal's structure and ground state.", "The gap in r²SCAN is typically 20 to 30% too narrow, by our tests."], "caution": "Some of these results are doubtful; see the notes after them.", "structure": {"cell": {"a": 4.623}, "sites": [["In", "1a", 0, 0, 0], ["Ga", "3c", 0, 0.5, 0.5], ["N", "4e", 0.2645, 0.2645, 0.2645]], "relaxed_in": "r²SCAN", "starting_structure": "a calculated one from the Alexandria database", "slab": {"atoms": 48, "thickness_A": 16.0, "surface_cell": {"a": 6.54, "b": 6.54, "gamma": 60.0}}}, "values": {"mean_surface_energy_J_per_m2": null, "ionisation_energy_eV": null, "electron_affinity_eV": null}, "ground_state": {"method": "r²SCAN", "program": "dft", "energy_above_hull_meV_per_atom": 55, "magnetic_order": "none"}, "notes_on_the_results": {"notes": ["As cut, the slab seems to have an electric field inside, from a polar cut or from charge that passes between its sides, and it wasn't relaxed. Another termination of this face needn't have one. Such a field tilts a slab's levels, and makes its energy depend on its thickness. So its figures are unreliable, and none is given as a value."], "on_the_method": {"known_error": "None applies, since it gives no value."}}, "run_times": {"this_property": ["The learned potential PET-OMat, first guess at the structure, which DFT may not use (8 atoms): 8 s on 4 vCPUs (AMD EPYC).", "The learned potential PET-OMat, screening and relaxations of candidate slabs, 5 runs (at most 128 atoms): from 47 s (1 face) to 4.2 min (9 faces) on 16 vCPUs, summing to 16 min.", "r²SCAN single point, 13 runs (cell with vacuum): from 22 s (48 atoms, 20 k-points) to 5.2 min (88 atoms, 81 k-points) on 16 vCPUs (AMD EPYC), summing to 24 min.", "r²SCAN single point, 8 runs: from 7 s (8 atoms, 120 k-points) to 63 s (8 atoms, 2,025 k-points) on 4 vCPUs (AMD EPYC), summing to 3.2 min.", "r²SCAN single point, 4 runs: from 7 s (8 atoms, 160 k-points) to 1.9 min (16 atoms, 1,080 k-points) on 4 vCPUs (Intel Xeon), summing to 3.6 min.", "r²SCAN single point (16 atoms, 1,125 k-points): 5 s on one H100 GPU.", "r²SCAN single point (8 atoms, 3,483 k-points): 2.4 min on 16 vCPUs (Intel Xeon).", "r²SCAN relaxation in a fixed cell (32 atoms, 12 k-points, cell with vacuum, 5 steps): 33 s on 4 vCPUs (AMD EPYC 9R45).", "r²SCAN relaxation in a fixed cell (48 atoms, 12 k-points, cell with vacuum, 5 steps): 29 s on 16 vCPUs (AMD EPYC).", "r²SCAN single point with band energies (48 atoms, 20 k-points, bands at 22 k-points, cell with vacuum): 40 s on 16 vCPUs (AMD EPYC).", "r²SCAN single point with band energies, 2 runs (8 atoms, bands at 1 k-point): 6 s (5×5×5 k-mesh) and 7 s (128 k-points) on 4 vCPUs (AMD EPYC).", "HSE06 single point (8 atoms, 128 k-points): 8 s on 16 vCPUs (Intel Xeon).", "HSE06 single point (32 atoms, 6 k-points, cell with vacuum): 36 s on 16 vCPUs (AMD EPYC).", "Together these used 12 vCPU-hours and 5 s of an H100.", "These runs were for 7 cuts of its faces together."]}}